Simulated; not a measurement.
{"formula": "C22H8F8I4", "space_group": "P-1", "property": "effective masses", "method": {"name": "r²SCAN+rVV10 without spin–orbit coupling or phonons, as the bare bands' conductivity masses, averaged over each edge's carriers at 300 K", "program": "The DFT code and BoltzTraP2 26.3.1"}, "notes": ["A carrier's mass is the harmonic mean over directions.", "The distance to the next band is the least at one k-point, among the states within 0.1 eV of the edge.", "Values are capped at 50 mₑ. A heavier mass is only rough, and the interpolation's noise can make it far too light.", "Coordinates of k are in the reciprocal axes of the conventional cell.", "The remaining notes are on the crystal's structure and ground state.", "In a crystal of molecules, the gap in r²SCAN+rVV10 was typically 35 to 45% narrower than by G₀W₀ in our tests."], "caution": "Some of these results are doubtful; see the notes after them.", "values": {"electron_mass_mₑ": 1.3, "electron_masses_by_direction_mₑ": {"at 7° from [11−1]": 0.48, "at 9° from [101]": 5.8, "at 14° from [1−10]": 7.1}, "electron_density_of_states_mass_mₑ": 2.1, "effective_density_of_conduction_states_at_300_K_per_cm3": 7.4e+19, "conduction_bottom_at": "Γ", "distance_to_the_next_conduction_band_eV": 0.09, "hole_mass_mₑ": 5.1, "hole_masses_by_direction_mₑ": {"at 7° from a": 2.2, "at 10° from [01−1]": 7.7, "at 12° from [011]": "over 50"}, "hole_density_of_states_mass_mₑ": 5.2, "effective_density_of_valence_states_at_300_K_per_cm3": 2.9e+20, "valence_top_at": "zone-boundary point k = (0.5, 0.5, 0)", "distance_to_the_next_valence_band_eV": 0.28}, "structure": {"cell": {"a": 5.978, "b": 9.474, "c": 10.872, "alpha": 71.57, "beta": 86.59, "gamma": 82.04}, "sites": [["C", "2i", 0.0282, 0.2752, 0.4206], ["C", "2i", 0.1044, 0.4942, 0.5312], ["C", "2i", 0.1373, 0.6061, 0.5865], ["C", "2i", 0.2339, 0.2636, 0.4827], ["C", "2i", 0.2712, 0.3713, 0.5362], ["C", "2i", 0.3169, 0.1388, 0.0366], ["C", "2i", 0.3165, 0.7608, 0.8917], ["C", "2i", 0.384, 0.082, 0.165], ["C", "2i", 0.3839, 0.7036, 0.0198], ["C", "2i", 0.4304, 0.2446, 0.9459], ["C", "2i", 0.4313, 0.8652, 0.8005], ["H", "2i", -0.0005, 0.8102, 0.6215], ["H", "2i", 0.2952, 0.5968, 0.6347], ["H", "2i", 0.3622, 0.1693, 0.4877], ["H", "2i", 0.4289, 0.3634, 0.5838], ["I", "2i", 0.2114, 0.9248, 0.3009], ["I", "2i", 0.2159, 0.5444, 0.1556], ["F", "2i", 0.1415, 0.0923, -0.0024], ["F", "2i", 0.1408, 0.7136, 0.8528], ["F", "2i", 0.3564, 0.2957, 0.8246], ["F", "2i", 0.3623, 0.9123, 0.6779]], "relaxed_in": "r²SCAN+rVV10", "starting_structure": "a measured one from the Crystallography Open Database"}, "ground_state": {"method": "r²SCAN+rVV10", "program": "dft", "energy_above_hull_meV_per_atom": 352, "magnetic_order": "none"}, "notes_on_the_results": {"notes": ["Holes, whose edge lies at the zone-boundary point k = (0.5, 0.5, 0): 2.23 mₑ at 7° from a, 7.71 at 10° from [01−1] and 180 at 12° from [011], with a harmonic mean of 5.13. Their density-of-states mass, with all bands and valleys, is 5.17 mₑ. At the edge's own wavevector, the next band lies 0.47 eV lower. Among the states within 0.1 eV of the edge, that vertical distance falls to about 0.28 eV.", "The remaining notes are on the crystal's structure and ground state.", "Its volume ends 8% smaller than in the measured structure from which it began. The calculation leaves out thermal and zero-point expansion."], "on_the_method": {"known_error": "We have no test on crystals of molecules or on bands as narrow as its holes', whose masses depend strongly on the functional, and whose real carriers often hop as small polarons."}}, "run_times": {"this_property": ["r²SCAN+rVV10 single point with band energies, 6 runs (42 atoms, 24 k-points): from 22 s (bands at 16 k-points) to 87 s (bands at 271 k-points) on 16 vCPUs, summing to 5.5 min.", "BoltzTraP2, band interpolation and Boltzmann transport (42 atoms, 7 bands, 601 irreducible k-points): 26 s on 4 vCPUs (AMD EPYC).", "Together these used 89 vCPU-minutes."]}}